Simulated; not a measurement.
{"step": "Ir(Me-amd)(CO)2* → Ir(CO)2* + Me-amd*", "covered_by": "CO*, 9 in the cell, or 5.6 a nm²", "abbreviations": {"Me-amd": "N,N'-dimethylacetamidinate, C4H9N2"}, "face": "Ir(111)", "about": "Part of a network of reactions for the thermal atomic layer deposition of Ir on itself. The slab was cut from the crystal at rev-vdW-DF2's lattice (a = 3.859 Å), and is 11.1 Å thick, with its lowest 67% of atoms held. In rev-vdW-DF2's tests of this slab with Cl, CO and an adatom, a finer k-mesh than the energies' moved an energy of adsorption by up to 0.02 eV (1.0%), a wider cell (where the site was the same) by 0.05 eV (2.3%), and more held layers by 0.06 eV (2.9%), where the percentages are of those energies' mean size.", "method": "Plane-wave PAW DFT in our DFT code. rev-vdW-DF2 made the structures and vibrations, from starts that learned potentials proposed, and r²SCAN+rVV10, optB88-vdW and RPBE are single points on those structures. optB88-vdW is close kin to rev-vdW-DF2, so their agreement shows little. RPBE has no dispersion, so it binds large fragments too weakly, to the slab and to each other. A star marks what is adsorbed. Energies are electronic, with no zero-point energy unless they say so. PET-MAD ran with D3 dispersion. The slab is Ir150, with its lowest 100 atoms held, in a cell of 1.61 nm² by 30 Å, with a dipole correction. Its k-mesh is 2×2 shifted for structures and 3×3 shifted for energies, which are extrapolated from a Gaussian smearing of 0.2 eV. Each energy had a search for lower electronic states. rev-vdW-DF2's also tested for a magnet, and the other methods have spin only where it found one. In a bond or a structure the slab's atoms are marked (s) and the layer's (l), and z is from the slab's highest atom under the layer alone. Atoms count as bonded within 1.22 times the sum of their covalent radii plus 0.1 Å, and hollows of different stacking aren't told apart. Wavenumbers are with the slab held still, so by the reduced mass the stretch of a bond to one of its atoms is too low, by up to about half where that atom is much the lighter. The layer is held still too, so the stretch of a heavy atom's bond to one of its light atoms can be several times too low. The layer's copies are spectators, and whatever the equation names is added to them. Every structure has that same count, which stay whole on the slab but are arranged anew, and its energy is taken against the layer alone, as its own search arranged it, which needn't be the lowest way. What is added can squeeze the spectators into the rest of a small cell, which can cost more than on a wide face at this coverage. Only a metal atom that is added, bare or in a complex, may bond to spectators, and not if one of its ligands is their like. Any other bond to one counts as another species, and so as another step. Whether such a layer would form, or last at a process's temperature, isn't tested here. Each reactant and product is at its lowest found, in a cell of its own with the whole layer. But Ir(Me-amd)(CO)2* was sought by landing the free molecule, so a lower form may lie behind a barrier. A path may pass through such a form, and the values still count from the given one.", "the_layer_alone_in_rev-vdW-DF2": {"copies_by_their_bonds": {"C to 1 Ir": 9}}, "search": "The learned potential PET-MAD began 32 scans, tried tops in 128 further arrangements of the spectators, and refined the lowest. DFT tried 2 of its lowest paths, and a lower one may exist. Moves between sites, of the spectators too, are taken to be faster than the step.", "known_errors": ["Against 15 barriers of small molecules on Ru, Rh, Ir and NiAl, derived from measurements (three are those of functionals that match molecular beams, one of them RPBE), the mean absolute error was 0.41 eV (46% of the mean size) in rev-vdW-DF2, 0.50 (55%) in r²SCAN+rVV10, 0.35 (39%) in optB88-vdW and 0.16 (18%) in RPBE. On average rev-vdW-DF2 put the 7 from the gas 0.56 eV (77%) too low, the 5 splittings on the surface 0.29 eV (31%) too low and the 3 recombinations 0.28 eV (22%) too high. In rev-vdW-DF2, 29 differences between them of over 0.2 eV (0.87 on average) were 58% off, and 86% had the right sign. So rev-vdW-DF2 missed our pass mark (0.2 eV and 25%, with differences under 50% off and 85% right in sign). RPBE met it. Trends between faces are barely tested. No measured case had a halogen, a precursor or a large ligand, or was on Mo or a silicide.", "In all 26 whole reactions that were checked against tabulated enthalpies (of metal halides, carbonyls and RuO₄), all four methods put the way from the gaseous precursor to the film too far uphill, by a mean 1.6 to 1.9 eV a molecule (47% to 57% of the mean size). Their spread doesn't show this error, and how it's shared among the steps is unknown.", "That check is of clean faces. Among spectators only two values were checked, water's binding among O on Ru and CO's barrier to burning among O on Rh (with 0.44 of a layer, against the measured 0.5), and the mean absolute error was 0.18 eV (20% of the mean size) in rev-vdW-DF2, 0.33 (37%) in r²SCAN+rVV10, 0.18 (21%) in optB88-vdW and 0.27 (30%) in RPBE. These are too few for a pass.", "A lower arrangement may exist. A fragment that is no step's reactant has seldom had such a start.", "Of 161 random states and tops on covered faces, a search twice as long from another seed found one lower by over 0.1 eV for 29 (18%), by 1.12 eV at most, and only a higher one for 25. It found one for 1 of the 2 that had none.", "In 14 random cases with no spin in the narrower cells, VASP's r²SCAN+rVV10 gave the saddles' heights over their two ends within 0.008 eV of this program's on average (1.0% of their mean size), and 0.04 eV at worst."], "outcome": "The top is a saddle that was converged on DFT's forces, with a negative curvature along its mode. DFT relaxations from its two sides gave the structures before and after it. Those could stop at 0.05 eV/Å, so either may be a shelf and no true minimum. It's the highest point of a path of several stages, not all of which DFT followed.", "top_above_the_reactants_eV": {"covered": {"rev-vdW-DF2": 0.85, "r²SCAN+rVV10": 0.72, "optB88-vdW": 0.84, "RPBE": 1.14, "range": "0.42 eV, 47% of their mean size (0.13 eV without RPBE)"}, "clean": {"rev-vdW-DF2": 0.31, "r²SCAN+rVV10": 0.24, "optB88-vdW": 0.33, "RPBE": 0.81}}, "top_above_the_free_molecule_eV": {"covered": {"rev-vdW-DF2": -1.71, "r²SCAN+rVV10": -2.38, "optB88-vdW": -1.69, "RPBE": 1.79, "range": "4.17 eV, 220% of their mean size (0.69 eV without RPBE)", "signs": "differ, but only by RPBE's"}, "clean": {"rev-vdW-DF2": -3.08, "r²SCAN+rVV10": -3.71, "optB88-vdW": -3.03, "RPBE": -0.65}}, "entrance": "PET-MAD pressed the molecule through the layer onto the slab and lifted it off in several ways, and DFT relaxed only the highest point of the lowest one or two, with the height of its centre held and springs that keep its bonds from stretching far, which can raise it. A point whose layer then moved by over 0.8 Å is passed over, so the easiest way in may be lower. It lay 2.8 Å from the slab, and at -0.62 eV against the free molecule in rev-vdW-DF2. So no clear barrier over the gas was seen, but the potential may hide one further in. The layer moved by up to 0.3 Å in that relaxation, so a point further in may lie higher.", "rates": {"about": "By transition-state theory, at kT/h over the highest in free energy of the top and the two sides, with no tunnelling, diffusion or count of equivalent paths. Where two fragments meet, a constant is per site, and is to be multiplied by both coverages. The adsorbate's atoms vibrate harmonically on a rigid slab, with imaginary modes and those under 50 cm⁻¹ raised to that, which understates the entropy of what is loosely bound. They leave out the layer's own vibrations and the entropy of its arrangements. The products apart have no energy here, so no rise to them is counted.", "°C": [200, 300, 400], "forward": {"rev-vdW-DF2_zero_point_change_to_the_top_eV": -0.01, "rev-vdW-DF2_prefactor_over_the_top_at_300_°C_per_s": "8.6e+11", "log10_rate_constant_per_s": {"rev-vdW-DF2": [3.0, 4.6, 5.6], "r²SCAN+rVV10": [4.4, 5.7, 6.6], "optB88-vdW": [3.1, 4.7, 5.7], "RPBE": [-0.1, 2.0, 3.5], "range": [4.5, 3.7, 3.1], "range_without_RPBE": [1.4, 1.1, 1.0]}}, "from_the_gas": {"about": "Of an ideal gas that is trapped at every collision, and then either leaves or takes this step, on 15 sites a nm². It assumes a free way to where the path begins, which may be a ready hole in the layer, so the real chance may be orders of magnitude lower.", "collisions_per_site_and_s_at_10_Pa": [4400.0, 4000.0, 3700.0], "log10_chance_per_collision_if_the_way_in_is_free": {"rev-vdW-DF2": [0.0, 0.0, 0.0], "r²SCAN+rVV10": [0.0, 0.0, 0.0], "optB88-vdW": [0.0, 0.0, 0.0], "RPBE": [-28.3, -24.8, -22.4], "range": [28.3, 24.8, 22.4], "range_without_RPBE": [0.0, 0.0, 0.0]}}}, "in_rev-vdW-DF2": {"apart": {"Ir(Me-amd)(CO)2*": "Ir to 3 Ir; N to 1 Ir; C to 1 Ir"}, "along_the_path": {"before": {"eV_against_the_top_on_the_structures_mesh": -0.5, "parting_Ir1–N12_Å": 2.13, "bonded": "Ir to 3 Ir; N to 2 Ir; C to 1 Ir; N to 1 Ir"}, "top": {"eV_against_the_top_on_the_structures_mesh": 0.0, "parting_Ir1–N12_Å": 3.07, "bonded": "Ir to 3 Ir; N to 2 Ir (×2); C to 1 Ir"}, "after": {"eV_against_the_top_on_the_structures_mesh": -0.06, "parting_Ir1–N12_Å": 3.3, "bonded": "Ir to 3 Ir; N to 2 Ir (×2); C to 1 Ir"}}, "at_the_top": {"bonds_to_the_slab_Å": {"Ir1–Ir(s)": [2.61, 2.69, 2.74], "N6–Ir(s)": [2.08, 2.22], "C7–Ir(s)": [2.12], "N12–Ir(s)": [2.13, 2.44]}, "own_bonds_Å": {"C2–N6": 1.48, "N6–C7": 1.46, "C7–C8": 1.51, "C7–N12": 1.41, "N12–C13": 1.47, "Ir1–C17": 1.85, "C17–O18": 1.16, "Ir1–C19": 1.88, "C19–O20": 1.16}, "bader_charge_e": -0.17, "bader_charges_e": {"Ir1": 0.37, "C2": 0.3, "N6": -0.91, "C7": 0.59, "C8": 0.02, "N12": -0.91, "C13": 0.3, "C17": 0.96, "O18": -1.09, "C19": 0.94, "O20": -1.09}, "work_function_eV": {"the_layer_alone": 6.1, "with_it": 5.53}, "wavenumbers_cm-1": "122i 41 56 67 78 88 103 132 138 153 176 208 231 264 281 292 311 352 357 389 404 423 455 488 512 517 537 563 574 742 872 992 995 1024 1047 1074 1079 1111 1162 1221 1347 1368 1372 1402 1410 1418 1422 1433 1447 1969 2015 2883 2916 2939 2972 2998 3025 3028 3063 3097", "to_the_nearest_spectators_Å": ["H10–O(l) 2.49", "H16–O(l) 2.56", "H5–O(l) 2.75"], "structure_Å": "Ir1 0.00 0.00 1.98; C2 3.94 1.93 2.64; H3 3.00 1.68 3.17; H4 4.79 1.82 3.32; H5 3.88 2.97 2.30; N6 4.08 1.05 1.47; C7 4.10 -0.38 1.78; C8 5.09 -0.77 2.85; H9 5.35 -1.83 2.80; H10 6.02 -0.19 2.71; H11 4.70 -0.56 3.86; N12 2.87 -1.07 1.74; C13 2.77 -2.24 2.62; H14 3.54 -3.00 2.39; H15 2.89 -1.94 3.67; H16 1.79 -2.70 2.49; C17 -1.03 1.20 2.96; O18 -1.66 1.92 3.59; C19 -0.01 -1.19 3.43; O20 -0.04 -1.87 4.37; Ir(s) -1.12 -1.04 -0.23; Ir(s) 0.21 1.38 -0.22; Ir(s) 1.62 -1.02 0.02; Ir(s) 2.92 1.38 -0.23; Ir(s) 5.56 1.32 -0.15; Ir(s) 4.33 -1.09 -0.20; O(l) 8.01 1.28 2.94; O(l) 1.50 -5.21 2.94; O(l) 3.02 5.50 2.94"}}, "notes": ["In RPBE the reactant lies above the free molecule at this structure, so barriers and rates from that state mean little there."], "run_times": ["a search for a fragment's layers with the learned potential PET-MAD (212 atoms): 5,103 s on 16 vCPUs (AMD EPYC).", "anneals by molecular dynamics, and relaxations with a learned potential, and not DFT (168 atoms): 141 s on one shared H100.", "relaxations with a learned potential, and not DFT (168 atoms): 1 s on one shared H100.", "rev-vdW-DF2 relaxation of a slab in our DFT code, 4 runs (168 atoms): 200 to 463 s each on 16 vCPUs (AMD EPYC, Intel Xeon).", "a run of our DFT code that needed more memory, 3 runs (168 to 188 atoms): 384 to 694 s each on 16 vCPUs (Intel Xeon).", "rev-vdW-DF2 single point on a slab in our DFT code, with a search for lower electronic states, 3 runs (168 to 188 atoms): 722 to 1,028 s each on 32 vCPUs (AMD EPYC, Intel Xeon).", "a search for a fragment's poses with the learned potential PET-MAD (170 atoms): 3,272 s on 16 vCPUs (AMD EPYC).", "a search for a step's saddles with the learned potential PET-MAD, 2 runs (170 to 188 atoms): 4,184 to 6,663 s each on 16 vCPUs (Intel Xeon).", "a search for a fragment's poses among spectators with the learned potential PET-MAD (188 atoms): 2,572 s on 16 vCPUs (AMD EPYC).", "rev-vdW-DF2 search for a saddle and its ends in our DFT code, with the learned potential PET-MAD choosing the steps (188 atoms): 4,820 s on 16 vCPUs (Intel Xeon).", "r²SCAN+rVV10 single point on a slab in our DFT code, with a search for lower electronic states, 2 runs (168 to 188 atoms): 980 to 1,179 s each on 16 vCPUs (Intel Xeon).", "optB88-vdW single point on a slab in our DFT code, with a search for lower electronic states, 2 runs (168 to 188 atoms): 220 to 270 s each on 16 vCPUs (AMD EPYC, Intel Xeon).", "RPBE single point on a slab in our DFT code, with a search for lower electronic states, 2 runs (168 to 188 atoms): 236 to 477 s each on 16 vCPUs (AMD EPYC, Intel Xeon).", "rev-vdW-DF2 single point on a slab in our DFT code, with a search for lower electronic states (168 atoms): 275 s on 16 vCPUs (Intel Xeon).", "rev-vdW-DF2 force constants of an adsorbate by finite differences in our DFT code, 4 runs (188 atoms): 1,694 to 2,067 s each on 16 vCPUs (AMD EPYC)."]}